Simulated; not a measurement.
{"formula": "Cu9Se8", "space_group": "P1", "property": "electric field gradients and quadrupole couplings", "method": {"name": "r²SCAN", "program": "dft", "known_error": "In our tests on 74 crystals, 83 quadrupole couplings of various elements lay typically 10% from the measured ones, and within 25% four times in five, though small ones can be far off."}, "caution": "Some of these results are doubtful; see the notes after them.", "structure": {"cell": {"a": 3.874, "b": 3.884, "c": 25.622, "alpha": 85.76, "beta": 85.59, "gamma": 59.78}, "sites": [["Cu", "1a", 0, 0, 0], ["Cu", "1a", -0.0638, 0.9359, 0.2009], ["Cu", "1a", 0.1228, 0.1229, 0.6358], ["Cu", "1a", 0.2443, 0.2486, 0.265], ["Cu", "1a", 0.3121, 0.3093, 0.0754], ["Cu", "1a", 0.3742, 0.3731, 0.8799], ["Cu", "1a", 0.4964, 0.4988, 0.5135], ["Cu", "1a", 0.7484, 0.7478, 0.7576], ["Cu", "1a", 0.8695, 0.8734, 0.3921], ["Se", "1a", 0.0327, 0.0304, 0.9089], ["Se", "1a", 0.1546, 0.1558, 0.5434], ["Se", "1a", 0.2793, 0.2797, 0.168], ["Se", "1a", 0.4066, 0.405, 0.7871], ["Se", "1a", 0.5279, 0.5309, 0.4208], ["Se", "1a", 0.6558, 0.6542, 0.0389], ["Se", "1a", 0.7811, 0.78, 0.6652], ["Se", "1a", 0.9013, 0.9048, 0.298]], "relaxed_in": "r²SCAN", "starting_structure": "a calculated one from the Materials Project"}, "values": {"sites": null}, "ground_state": {"method": "r²SCAN", "program": "dft", "energy_above_hull_meV_per_atom": 20, "magnetic_order": "none"}, "notes_on_the_results": {"notes": ["The gradients are for atoms at rest. Vzz is the tensor's principal value of largest size, in 10²¹ V/m², and η its asymmetry. C_Q is the size of eQVzz/h, for ⁶³Cu, which has spin 3/2 and Q = −220 mb (Stone, IAEA, INDC(NDS)-0833, 2021). A site's number counts its element's sites in the structure's order. None is given as a value, since a gradient at Cu didn't settle.", "At Cu1, Vzz = −2.08 towards a neighbouring Se and η = 0.01, so ⁶³Cu has C_Q = 11.1 MHz and its NQR line at 5.54 MHz.", "At Cu2, Vzz = +2.60 towards a neighbouring Se and η = 0.03, so ⁶³Cu has C_Q = 13.8 MHz and its NQR line at 6.91 MHz.", "At Cu3, Vzz = +0.51 along c (towards a neighbouring Se) and η = 0.34, so ⁶³Cu has C_Q = 2.71 MHz and its NQR line at 1.38 MHz. A coarser mesh of k-points changes it by 22%.", "At Cu4, Vzz = +2.57 towards a neighbouring Se and η = 0.03, so ⁶³Cu has C_Q = 13.7 MHz and its NQR line at 6.83 MHz. A coarser mesh of k-points changes it by 6%.", "At Cu5, Vzz = −1.06 towards a neighbouring Se and η = 0.02, so ⁶³Cu has C_Q = 5.65 MHz and its NQR line at 2.83 MHz. A coarser mesh of k-points changes it by 9%.", "The gradient at Cu6 didn't settle, since its Vzz of about +0.42 changes by 0.13 on a coarser mesh of k-points.", "The gradient at Cu7 didn't settle, since its Vzz of about −0.37 changes by 0.18 on a coarser mesh of k-points.", "At Cu8, Vzz = +0.73 along c (towards a neighbouring Se) and η = 0.25, so ⁶³Cu has C_Q = 3.86 MHz and its NQR line at 1.95 MHz. A coarser mesh of k-points changes it by 21%.", "The gradient at Cu9 didn't settle, since its Vzz of about +0.63 changes by 0.19 on a coarser mesh of k-points.", "By Löwdin's projections, Cu1's d orbitals hold 9.73 electrons, and dxy + dx²−y² − (dxz + dyz)/2 − dz² is +0.03, with z along the axis of Vzz; Cu2's d orbitals hold 9.71 electrons, and dxy + dx²−y² − (dxz + dyz)/2 − dz² is +0.02, with z along the axis of Vzz; Cu4's d orbitals hold 9.70 electrons, and dxy + dx²−y² − (dxz + dyz)/2 − dz² is +0.02, with z along the axis of Vzz. These counts move charge from anions to cations, so they compare only between sites with like neighbours, and to about 0.03 electron. A positive imbalance makes Vzz more positive, but uneven p orbitals, which aren't counted, often outweigh it.", "Vzz at other sites: Se1 +0.40, Se2 +1.23, Se3 +4.36, Se4 +0.81 (with η = 0.80, so of unsure sign), Se5 −1.77, Se6 −12.2, Se7 +1.98, Se8 +3.05. Vzz at Se1, Se2, Se4 and Se5 is unsure, since it changes much with the k-points.", "At another element's site that isn't called unsure, a coarser mesh of k-points may change the gradient by up to a quarter, or by 0.04 × 10²¹ V/m² where it is small.", "The remaining notes are on the crystal's structure and ground state.", "The crystal's structure is within 0.1 Å of space group R3m."]}, "run_times": {"this_property": ["r²SCAN single point with electric field gradients, 2 runs (17 atoms): 2.5 min (286 k-points) and 7.8 min (640 k-points) on 16 vCPUs (Intel Xeon).", "r²SCAN single point (17 atoms, 286 k-points): 3.0 min on 16 vCPUs (Intel Xeon).", "Together these used 3.5 vCPU-hours."]}}